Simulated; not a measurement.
{"formula": "GeOF2", "space_group": "C2/m", "property": "spin–orbit splittings at the band edges", "method": {"name": "r²SCAN with spin–orbit coupling", "program": "dft", "known_error": "In our tests on 11 semiconductors with no atom heavier than tellurium, r²SCAN's split-off energies were typically 5% under the measured ones (in Carrier and Wei, arXiv:cond-mat/0403409), while its gaps are usually too narrow, and its spin splittings have had only one test against measurement (Sakano et al., arXiv:1205.3005)."}, "notes": ["The bands, and so the gap, were made self-consistent with spin–orbit coupling, with no atom moved.", "The crystal has an inversion, which with time reversal keeps every level twofold, so no band's spins are split.", "Coordinates of k are in the reciprocal axes of the conventional cell.", "The remaining notes are on the crystal's structure and ground state.", "The gap of a halide in r²SCAN+rVV10 is typically 25 to 35% too narrow, by our tests."], "caution": "The crystal's structure or ground state is in some doubt; see the notes after the results.", "values": {"r²SCAN_gap_without_the_coupling_eV": 4.74, "r²SCAN_gap_with_the_coupling_eV": 4.74, "valence_top_at": "zone-boundary point k = (0.5, 0.5, 0)", "conduction_bottom_at": "Γ", "valence_spin_splitting_meV": 0, "valence_spin_splitting_coefficient_α_eV_Å": 0, "conduction_spin_splitting_meV": 0, "conduction_spin_splitting_coefficient_α_eV_Å": 0}, "structure": {"cell": {"a": 10.483, "b": 2.987, "c": 7.749, "beta": 121.35}, "sites": [["Ge", "4i", 0.0106, 0, 0.2531], ["O", "4i", 0.4116, 0, 0.1849], ["F", "4i", 0.1315, 0, 0.5106], ["F", "4i", 0.131, 0, 0.1653]], "relaxed_in": "r²SCAN+rVV10", "starting_structure": "a calculated one from the Open Quantum Materials Database"}, "ground_state": {"method": "r²SCAN+rVV10", "program": "dft", "energy_above_hull_meV_per_atom": 78, "magnetic_order": "none"}, "notes_on_the_results": {"notes": ["Without the coupling, neither edge is a threefold level that lies clear of the other bands, so no split-off energy is given.", "The remaining notes are on the crystal's structure and ground state.", "The crystal's relaxation moved far from the starting structure.", "Another structure of this formula, one from our own calculations in space group P2_1/c, whose strongest bonds, judged by their lengths, form layers, lies 68 meV per atom below the crystal."]}, "run_times": {"this_property": ["r²SCAN single point, 2 runs (8 atoms): 7 s (108 k-points) and 11 s (400 k-points) on 4 vCPUs (AMD EPYC).", "r²SCAN single point with band energies, 2 runs (8 atoms, 108 k-points): 8 s (bands at 27 k-points) and 15 s (bands at 178 k-points) on 4 vCPUs (AMD EPYC).", "r²SCAN+SOC single point with band energies (8 atoms, 108 k-points, with a search for the band edges over many further k-points): 7 s on 16 vCPUs (AMD EPYC).", "Together these used 4.6 vCPU-minutes."]}}